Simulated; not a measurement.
{"formula": "ThZrF8", "space_group": "P2_1/c", "property": "orbital make-up of the electronic states", "method": {"name": "r²SCAN, with Löwdin's projections of the states", "program": "our DFT code", "known_error": "In our tests on 61 crystals, our DFT code and VASP agreed within 0.05 eV on a centre and 1 point on a share nine times in ten, but another choice of orbitals often changes a share by 10 to 60% of itself, and typically moves a centre by 0.1 eV, or by 0.3 for an early metal's d and 0.7 for a metal's p."}, "notes": ["Our DFT code projects the states on free atoms' orbitals, made orthogonal by Löwdin's method, and our own script averages over energy, so counts and shares are approximate.", "A shell's centre is the mean energy of the middle 80% of its filled states, over all its element's atoms, and its marks are the means around their 10% and 90% points. Its count includes its share of the bonds, so a formally empty shell has one too.", "What a shell has below the lowest energy that is counted, as in the 2s bands of N, O and F, is left out, so its count can be short.", "Energies are from the valence-band top, and states are counted down to −12 eV. A shell may have gaps between its marks, so its centre is a mean and needn't be a level. Weight in a distant band can pull a mark far out, and the centre too.", "The shares of the highest filled and the lowest empty state are means over any states that are degenerate with them. Those within 0.3 eV can differ, since a flatter band nearby can outweigh that state.", "In reality the 5f states of Th are much changed by spin–orbit coupling and by correlation, which are left out, so their figures are only a rough guide.", "The rest of the states lies in shells that aren't named, such as most elements' outer s, or in no orbital, as between the atoms. Most metals' empty p shells aren't projected on, so their neighbours' counts and shares take in part of that weight.", "The d shell of Th is wide enough to take in part of the neighbours' states, so its weight in the filled states can be too high.", "The f shell of Th is empty in the free atom, so its count is mixed in from other states, and its weight in the filled states depends much on the projection.", "r²SCAN puts the empty f levels of Th too low, so their share of the lowest empty states can be too high.", "These states are calculated without spin–orbit coupling, which would split Th 5f and Th 6d.", "The remaining notes are on the crystal's structure and ground state.", "The gap of a halide in r²SCAN is typically 25 to 35% too narrow, by our tests."], "structure": {"cell": {"a": 8.264, "b": 8.557, "c": 16.435, "beta": 100.74}, "sites": [["Th", "4e", 0.1657, 0.0971, 0.3892], ["Th", "4e", 0.2782, 0.5926, 0.3221], ["Zr", "4e", 0.205, 0.2236, 0.1358], ["Zr", "4e", 0.3256, 0.7353, 0.5789], ["F", "4e", 0.0276, 0.635, 0.3752], ["F", "4e", 0.0453, 0.0903, 0.5949], ["F", "4e", 0.0485, 0.6095, 0.2209], ["F", "4e", 0.0805, 0.7222, 0.0743], ["F", "4e", 0.1608, 0.1433, 0.8513], ["F", "4e", 0.2267, 0.5134, 0.5994], ["F", "4e", 0.2331, 0.2447, 0.5148], ["F", "4e", 0.2322, 0.6408, 0.8362], ["F", "4e", 0.2443, 0.1256, 0.2513], ["F", "4e", 0.2723, 0.5708, 0.0028], ["F", "4e", 0.2929, 0.0903, 0.7111], ["F", "4e", 0.3379, 0.6331, 0.4684], ["F", "4e", 0.3459, 0.7146, 0.2007], ["F", "4e", 0.4551, 0.1326, 0.4094], ["F", "4e", 0.4576, 0.2062, 0.1466], ["F", "4e", 0.4784, 0.0882, 0.8765]], "relaxed_in": "r²SCAN", "starting_structure": "a calculated one from the Materials Project"}, "values": {"filled_shells": {"Th 6d": {"electrons_per_atom": 1.1, "centre_eV": -2.8, "lower_mark_eV": -3.6, "upper_mark_eV": -1.5}, "Th 5f": {"electrons_per_atom": 0.5, "centre_eV": -1.9, "lower_mark_eV": -3.2, "upper_mark_eV": -0.7}, "Zr 4d": {"electrons_per_atom": 1.4, "centre_eV": -2.94, "lower_mark_eV": -3.7, "upper_mark_eV": -1.6}, "F 2p": {"electrons_per_atom": 5.5, "centre_eV": -1.63, "lower_mark_eV": -3.2, "upper_mark_eV": -0.4}}, "shares_within_0.3_eV_of_the_valence_band_top_percent": {"F 2p": 99, "the rest": 1}, "shares_within_0.3_eV_of_the_conduction_band_bottom_percent": {"Zr 4d": 67, "Th 5f": 20, "F 2p": 8, "Th 6d": 3, "the rest": 3}, "shares_of_the_highest_filled_state_percent": {"F 2p": 99, "the rest": 1}, "shares_of_the_lowest_empty_state_percent": {"Zr 4d": 73, "Th 5f": 13, "F 2p": 7, "Th 6d": 4, "the rest": 2}}, "ground_state": {"method": "r²SCAN", "program": "our DFT code", "energy_above_hull_meV_per_atom": 0, "magnetic_order": "none"}, "run_times": {"this_property": ["Our DFT code, r²SCAN single point with density of states (80 atoms, 3×3×3 k-mesh, 196-point k-mesh for the density of states): 16 min on 16 vCPUs (Intel Xeon)."]}}